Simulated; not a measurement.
{"formula": "Sc3GaTe6", "space_group": "Cmc2_1", "property": "point defect", "of": {"defect": "interstitial Sc"}, "method": {"name": "r²SCAN+rVV10 supercell at one k-point, searched from several starting structures in PBEsol, corrected for its size, and set against HSE06's band edges", "program": "VASP 6.6.1, with our DFT code for the band edges and the permittivity, and pydefect 0.10.1 for the correction", "known_error": "This sort of defect wasn't checked systematically, but donors' levels deeper than 0.1 eV were 0.4 eV from measured ones on average, and anion vacancies' 0.6 eV; formation energies were 0.5 eV off for Schottky and Frenkel pairs, nearly all in halides, and a like calculation of neutral oxygen vacancies was 0.8 eV off."}, "notes": ["Charges from +3 to +1 were calculated, in a supercell of 60 atoms whose images lie 11.5 Å apart. There, at one mean-value k-point, away from Γ, VASP relaxed seven defect structures with PBEsol, and then, with r²SCAN+rVV10, the best at each charge that the defect held. A relaxation stops, often at its first step in the second functional, once it is predicted to gain under 4 meV more in the first or 8 meV in the second, and that gain is counted. One that runs out of steps may have up to 50 meV left. The size correction (after Kumagai and Oba) uses a static permittivity of 18 to 20 by axis.", "The remaining notes are on the crystal's structure and ground state.", "Without spin–orbit coupling, a narrow gap in r²SCAN+rVV10 of a compound of Sb, Te, Hg or Tl can be too wide as well as too narrow."], "caution": "Some of these results are doubtful; see the notes after them.", "values": {"host_band_gap_eV": 1.05, "stable_charges": [3, 2, 1, 0], "further_charges_may_be_stable": true, "transition_levels": [{"charges": "+3/+2", "above_valence_band_eV": 0.12, "below_conduction_band_eV": 0.94}, {"charges": "+2/+1", "above_valence_band_eV": 0.66, "below_conduction_band_eV": 0.39}, {"charges": "+1/0", "above_valence_band_eV": null, "below_conduction_band_eV": null}], "formation_energy_with_fermi_level_at_valence_band_top_eV": {"+3": 1.12, "+2": 1.23, "+1": 1.9, "0": null}, "formation_energy_with_fermi_level_in_mid_gap_eV": 2.29, "growth_for_these_energies": {"favours_the_defect": "most", "chemical_potentials_from_elements_at_0_K_eV": {"Sc": -3.13}, "in_equilibrium_with": ["the phases into which the crystal would decompose, in its place", "solid Sc₂Te₃ from the Materials Project", "solid GaTe from the Materials Project"]}, "opposite_growth": {"chemical_potentials_from_elements_at_0_K_eV": {"Sc": -3.58}, "in_equilibrium_with": ["the phases into which the crystal would decompose, in its place", "solid Sc₂Te₃ from the Materials Project", "solid Ga₂Te₅ from the Materials Project"], "adds_to_formation_energy_eV": 0.46}, "unpaired_electrons": {"+3": 0, "+2": 1, "+1": 0}, "capture_of_a_carrier": {"charge_before": 1, "captures": "hole", "zero_phonon_line_eV": 0.66, "relaxation_energy_eV": 0.44, "mean_phonon_energy_meV": null, "huang_rhys_factor": null, "classical_barrier_to_nonradiative_capture_eV": null, "emission_peak_if_radiative_eV": null, "emission_width_at_300_K_eV": null}}, "structure": {"cell": {"a": 11.577, "b": 14.314, "c": 6.951}, "sites": [["Sc", "4a", 0, 0.0924, 0], ["Sc", "8b", 0.1815, 0.4036, 0.11], ["Ga", "4a", 0, 0.2938, 0.6392], ["Te", "4a", 0, 0.2793, 0.267], ["Te", "4a", 0, 0.462, 0.7975], ["Te", "8b", 0.1648, 0.039, 0.3017], ["Te", "8b", 0.1721, 0.225, 0.8374]], "relaxed_in": "r²SCAN+rVV10", "starting_structure": "a calculated one from the Alexandria database"}, "ground_state": {"method": "r²SCAN+rVV10", "program": "our DFT code", "energy_above_hull_meV_per_atom": 108, "magnetic_order": "none"}, "notes_on_the_results": {"notes": ["Aligned by the mean electrostatic potential, HSE06's valence-band top lies 0.17 eV below r²SCAN+rVV10's, and its conduction-band bottom 0.23 eV above r²SCAN+rVV10's, whose gap is 0.65 eV with the supercell's settings. These values leave out spin–orbit coupling, which narrows the ground state's gap by 0.07 eV. Unless it is said below, a deep level stays put while those edges move, so its depth changes by that edge's shift.", "The level (+1/0) isn't settled: at a charge of 0, its electron might trap itself in so polar a crystal, and no distortion that would trap it was calculated. It isn't known whether the defect can turn negative.", "At a charge of +3, it has 7 Te at 2.91 to 3.34 Å, 1 Ga at 3.01 Å and 2 Sc at 3.18 to 3.28 Å. At a charge of +2, with one unpaired electron and 64% of the atoms' spin on two Sc, it has 1 Ga at 2.92 Å, 7 Te at 2.93 to 3.31 Å and 4 Sc at 3.15 to 3.78 Å. At a charge of +1, it has 1 Ga at 2.69 Å, 5 Te at 2.80 to 3.16 Å and 3 Sc at 3.38 to 3.73 Å.", "These energies put the crystal 108 meV per atom above its competing phases of other formulas, so it is taken as level with them, which narrows the chemical potentials' range or fixes them. From its element at 0 K, whatever else that would form, it costs 3.13 eV less.", "At a charge of +1 the defect can capture a hole from the valence-band top, which frees 0.66 eV. The atoms then rearrange, by 34.8 amu^½ Å in mass-weighted distance, and give 0.44 eV to phonons, so the emission peaks at 0.23 eV. Of that relaxation, 0.06 eV is the correction for the cell's size, mostly for the ions' polarisation beyond it. The motion and its forces are only those within the cell. An atom moves by 1.5 Å or more, so that distance is too long if a like site lies nearer. By the forces that set off that motion, the phonons' mean energy is 8 meV, and so the Huang–Rhys factor is 52. That makes the band 0.14 eV wide at half its height in the cold, and 0.36 eV at 300 K. The two states' parabolas cross 0.03 eV up, which is the classical barrier to capture without light. Any error in HSE06's gap passes into these energies. One pair of parabolas doesn't describe so long a move, so the phonons' energy, the Huang–Rhys factor and the barrier can't be trusted. By these energies so much of what the capture frees goes to phonons that it would hardly give light, so its peak and width are only for information. In our tests in GaN, this method's emission peaks were 0.15 to 0.9 eV too low.", "Where Sc has a partly filled d or f shell, its levels are less sure, since r²SCAN misplaces such a shell. That near the valence-band top, and at so high a charge, (+3/+2) may not lie in the gap at all, given the error of the correction for the cell's size.", "These further numbers aren't settled. With a calculated band mass of 0.68 free-electron masses, a hydrogen-like model would bind the electron at a charge of 0 by roughly 0.027 eV.", "These numbers aren't settled, and are only for information. With the Fermi level at the valence-band top, the formation energy came out at 2.92 eV or less at a charge of 0. A bound isn't a run's energy, but that of the next charge with a weakly bound carrier added.", "No growth is in equilibrium with so unstable a crystal. Its own atoms' chemical potentials are on average 0.11 eV higher than those that are used, and one element's may be several times that, which would shift the formation energies, but not the levels.", "The level (+3/+2) lies inside r²SCAN's own valence band, and would leave the gap if it moved with that edge to HSE06's. Each charge's spin was chosen in PBEsol, at a k-point that splits degenerate levels, so a higher one may be the true one. Only its likeliest places were calculated, so a lower one may have been missed. Only the nearest neighbours are listed, so longer bonds may be left out."]}, "run_times": {"this_property": ["Our DFT code, r²SCAN single point, 2 runs (20 atoms): 39 s (16 k-points) and 1.7 min (64 k-points) on 4 vCPUs (Intel Xeon).", "Our DFT code, r²SCAN single point with band energies, 2 runs (20 atoms, 48 k-points): 62 s (bands at 20 k-points) and 2.0 min (bands at 67 k-points) on 16 vCPUs (AMD EPYC).", "Our DFT code, r²SCAN single point with band energies, 2 runs (20 atoms): 1.7 min (54 k-points, bands at 4 k-points) and 2.2 min (48 k-points, bands at 7 k-points) on 4 vCPUs (Intel Xeon).", "Our DFT code, HSE06 single point with band energies (20 atoms, 36 k-points, bands at 3 k-points): 5.1 min on 32 vCPUs (Intel Xeon).", "Our DFT code, r²SCAN DFPT Γ-point phonons, permittivity and Born charges with their ground state (20 atoms, 64 k-points, 240-point k-mesh for the field's response in a reduced basis): 1.9 h on 16 vCPUs (AMD EPYC).", "pydefect, finite-size charge corrections, 12 runs: 2 to 3 s each on 4 vCPUs (AMD EPYC), summing to 32 s.", "Its runs, timed or not, include those on the perfect crystal, and any on an element, but not those behind its hull of competing phases."]}}